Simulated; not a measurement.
{"molecule": "ZrCl3(NEtMe)", "what": "The cross section and rate for the ionisation of trichloro(ethylmethylamido)zirconium by electrons, with its polarisability, in the gas", "formula": "C3H8Cl3NZr", "ligands": {"NEtMe": "ethylmethylamido"}, "about": "Each species is calculated as one molecule in vacuum, in its lowest form found. Molecules are chosen to fill series, and some have never been made.", "series": ["The ions of MCl3(NEtMe), in the gas", "The ions of ZrCl3X, in the gas", "The ions of ZrClₙ(NEtMe), in the gas", "The ions of ZrCl₄₋ₙ(NEtMe)ₙ, in the gas"], "method": {"structure": "The lowest form found of the neutral, a singlet, from starts that the learned potential OrbMol-v2 proposed. It was relaxed in ωB97X-D3(BJ), in PySCF.", "cross_section": "The binary-encounter-Bethe (BEB) model of Kim and Rudd (Phys. Rev. A 50, 3954), a formula with no fitted constant, on the binding and kinetic energies of Hartree–Fock orbitals from PySCF 2.15.1. Those are in def2-TZVP. The level with the largest share (99%) of the orbital that ωB97X-D3(BJ)'s ion lacks is moved to ωB97M-V's vertical ionisation energy, as is any that lies above that, and the others keep Hartree–Fock's energies, which are often too deep. The rates depend strongly on those levels, so they're rougher than the peak. It's the total over all the ions that a collision gives, but leaves out excitation followed by autoionisation. Orbitals of like energies are listed together. Atoms beyond Ne have that basis uncontracted, and SBKJC core potentials, after Huo and Kim (Chem. Phys. Lett. 319, 576). Ionisation from those cores is left out.", "on_G₀W₀'s_levels": "The same sum, on ωB97X-D3(BJ)'s orbitals in that basis, with their binding energies from PySCF's G₀W₀ (density-fitted, by analytic continuation), and with no level moved. Each estimates a band of the photoelectron spectrum, without spin–orbit coupling, though beyond about 20 eV a real band often breaks up into satellites. Levels that DFT puts deeper than 40 eV only keep DFT's energies, and are marked so. A level's make-up is Löwdin's, in the free atoms' orbitals.", "dipole_and_polarisability": "ωB97M-V without its VV10 term, in PySCF, with all electrons in x2c-TZVPPall and diffuse functions. The polarisability is the electronic part alone, from the dipole in small static fields."}, "checks_against_measurements": ["On 1 measured peak cross section of a transition metal's compound, BEB on Hartree–Fock's levels is off by 0.30 Å² (2.0%), but that is too few to judge. BEB on G₀W₀'s levels is off by 9.7%.", "The rates, and the cross sections away from the peak, aren't checked.", "On 23 measured first photoelectron bands of transition metals' compounds (mostly closed shells), G₀W₀ is off by a mean of 0.25 eV (2.6%) and at most 0.7 eV, which passes the limit of 5% that was set beforehand. Their deeper levels aren't checked.", "On 16 measured polarisabilities (of hydrides, halides, three metallocenes and OsO4), ωB97M-V is off by a mean of 0.31 Å³ (3.6%), which passes the limit of 6% that was set beforehand, as do its trends. It had no case like this one, so this counts as unchecked."], "vertical_ionisation_energy_eV": {"ωB97M-V": 9.13, "PBE0-D3(BJ)": 8.95, "r²SCAN-D4": 8.81, "B2GP-PLYP-D3(BJ)": 9.17}, "Hartree–Fock_orbitals_[binding_eV,kinetic_eV,electrons]": [[10.5, 40.0, 2, "moved to the ionisation energy"], [12.3, 23.3, 2], [12.5, 28.1, 2], [12.7, 23.3, 2], [12.8, 26.1, 2], [13.2, 22.6, 4], [13.4, 30.3, 2], [13.9, 25.7, 4], [14.0, 30.3, 2], [14.3, 26.2, 2], [14.8, 30.6, 2], [15.5, 28.7, 2], [15.9, 31.9, 2], [16.9, 31.4, 2], [17.9, 29.6, 2], [18.3, 27.2, 2], [22.3, 37.8, 2], [25.3, 37.6, 2], [28.1, 37.6, 2], [29.0, 16.0, 6], [32.9, 46.9, 2], [43.4, 40.3, 6], [70.7, 27.7, 2], [306.6, 436.0, 6], [423.7, 601.9, 2]], "BEB_cross_section_Å²": {"10 eV": 0.123, "12 eV": 0.416, "15 eV": 2.29, "20 eV": 7.47, "30 eV": 14.8, "50 eV": 20.9, "70 eV": 22.3, "100 eV": 21.7, "200 eV": 17.2, "500 eV": 10.1, "1000 eV": 6.09}, "its_peak": {"eV": 75, "Å²": 22.3}, "BEB_rate_coefficient_for_Maxwellian_electrons_m³_per_s": {"kT = 2 eV": {"value": 3.8e-16, "with_the_methods'_highest_and_lowest_ionisation_energies": [3.7e-16, 4.2e-16]}, "kT = 3 eV": {"value": 3.5e-15, "with_the_methods'_highest_and_lowest_ionisation_energies": [3.5e-15, 3.7e-15]}, "kT = 5 eV": {"value": 2.6e-14, "with_the_methods'_highest_and_lowest_ionisation_energies": [2.6e-14, 2.6e-14]}, "kT = 10 eV": {"value": 1.5e-13, "with_the_methods'_highest_and_lowest_ionisation_energies": [1.4e-13, 1.5e-13]}}, "on_G₀W₀'s_levels": {"G₀W₀_levels_[binding_eV,kinetic_eV,electrons,make-up]": [[9.5, 40.9, 2, "57% N 2p"], [11.5, 23.7, 2, "99% Cl 3p"], [11.5, 29.8, 2, "69% Cl 3p"], [11.8, 23.7, 2, "93% Cl 3p"], [11.9, 26.8, 2, "81% Cl 3p"], [12.3, 24.0, 4, "77% Cl 3p"], [12.4, 28.3, 2, "57% Cl 3p"], [12.8, 25.7, 4, "80% Cl 3p"], [13.1, 31.2, 2, "33% Cl 3p, 28% C 2p"], [13.4, 26.8, 2, "45% Cl 3p, 25% C 2p"], [13.8, 31.0, 2, "52% C 2p, 28% H 1s"], [14.7, 30.9, 4, "58% C 2p, 29% H 1s"], [15.6, 32.0, 2, "53% C 2p, 21% N 2p"], [16.5, 30.7, 2, "51% C 2p, 23% N 2p"], [16.9, 27.4, 2, "54% C 2p, 23% H 1s"], [20.0, 38.7, 2, "32% H 1s, 26% C 2p"], [22.4, 38.7, 2, "38% C 2s, 30% H 1s"], [24.2, 16.0, 6, "90% Cl 3s"], [24.6, 38.7, 2, "52% C 2s, 26% H 1s"], [28.0, 47.5, 2, "39% N 2s, 29% C 2s"], [38.0, 40.2, 6, "96% Zr 4p"], [62.1, 27.8, 2, "97% Zr 4s", "DFT's"], [280.7, 435.5, 6, "99% C 1s", "DFT's"], [392.7, 601.4, 2, "100% N 1s", "DFT's"]], "BEB_cross_section_Å²": {"10 eV": 0.0627, "12 eV": 0.467, "15 eV": 3.54, "20 eV": 9.56, "30 eV": 17.8, "50 eV": 24.3, "70 eV": 25.5, "100 eV": 24.6, "200 eV": 19.2, "500 eV": 11.1, "1000 eV": 6.71}, "its_peak": {"eV": 72, "Å²": 25.5}, "BEB_rate_coefficient_for_Maxwellian_electrons_m³_per_s": {"kT = 2 eV": 5e-16, "kT = 3 eV": 4.7e-15, "kT = 5 eV": 3.3e-14, "kT = 10 eV": 1.8e-13}, "agreement": "Its first level, at 9.50 eV, is 4% above ωB97M-V's vertical ionisation energy. Its peak is 14% above that on Hartree–Fock's levels, and its rate at kT = 3 eV is 34% above theirs."}, "in_ωB97M-V": {"dipole_moment_D": 3.87, "mean_polarisability_Å³": 19.3}, "atoms_in_ωB97X-D3(BJ)_Å": "Zr 0.000 0.000 0.000; Cl 2.129 -0.114 0.997; Cl -0.623 2.244 -0.350; Cl -0.119 -1.275 -1.957; C -2.575 0.778 2.746; C -1.272 0.035 2.470; N -1.294 -0.781 1.254; C -2.170 -1.936 1.262; H -2.838 1.421 1.892; H -2.474 1.412 3.641; H -3.405 0.077 2.925; H -0.454 0.782 2.375; H -0.978 -0.596 3.329; H -1.936 -2.599 2.115; H -3.231 -1.644 1.330; H -2.034 -2.508 0.332", "run_times": ["ωB97X-D3(BJ) relaxations of a neutral species, with its vibrations, and its single points in four functionals and with spin–orbit coupling, and its ions at that structure, its Hartree–Fock orbitals and its dipole in small fields, in PySCF (16 atoms): 1,121 s on 8 vCPUs (AMD EPYC).", "ωB97X-D3(BJ) single points of a neutral and its cation, with the neutral's Hartree–Fock orbitals and G0W0 levels, in PySCF (16 atoms): 207 s on 8 vCPUs (Intel Xeon)."]}